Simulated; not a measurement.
{"formula": "HoAuSn", "space_group": "F-43m", "property": "band gap", "method": {"name": "HSE06, without phonons or spin–orbit coupling", "program": "our DFT code", "known_error": "In our tests on six semiconductors with 4f electrons in the core, HSE06's gap was narrower than the measured one, mostly an edge of absorption, by 0.35 eV on average and by up to 0.6."}, "notes": ["Real 4f levels can lie within the gap, and absorb light below it.", "Spin–orbit coupling, which is left out, may narrow this gap.", "The remaining notes are on the crystal's structure and ground state.", "Ho is calculated as trivalent, with its 4f electrons held in the core, so their moment and levels are left out. Its PAW file is pslibrary's, regenerated with an added f projector that was set by agreement with VASP.", "The ground state's values with spin–orbit coupling are our DFT code's without it, plus the changes that VASP finds in r²SCAN, since our DFT code can't add it with our PAW files that hold 4f electrons in the core."], "values": {"band_gap_eV": 0.2, "gap_type": "indirect", "valence_top_at": "Γ", "conduction_bottom_at": "X", "least_direct_gap_eV": 1.5, "least_direct_gap_at": "Γ", "band_gap_with_spin_orbit_eV": null}, "structure": {"cell": {"a": 6.657}, "sites": [["Ho", "4a", 0, 0, 0], ["Au", "4c", 0.25, 0.25, 0.25], ["Sn", "4b", 0.5, 0.5, 0.5]], "relaxed_in": "r²SCAN", "starting_structure": "a measured one from the Crystallography Open Database"}, "ground_state": {"method": "r²SCAN", "program": "our DFT code", "energy_above_hull_meV_per_atom": 0, "band_gap_eV": 0.13, "band_gap_with_spin_orbit_eV": 0.0, "magnetic_order_without_4f_moments": "none"}, "notes_on_the_results": {"notes": ["The gap with spin–orbit coupling isn't calculated, since our PAW files with 4f electrons in the core are only scalar-relativistic. The change that VASP finds in the ground state's gap can't stand in for it, since that gap is closed or may be inverted."]}, "run_times": {"this_property": ["Our DFT code, HSE06 single point with band energies (3 atoms, 6×6×6 k-mesh, bands at 1 k-point): 11 s on 16 vCPUs (AMD EPYC)."]}}